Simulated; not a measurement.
{"formula": "La2ZnMoO6", "space_group": "P-1", "property": "effective masses", "method": {"name": "r²SCAN+U without spin–orbit coupling or phonons, as the bare bands' conductivity masses, averaged over each edge's carriers at 300 K", "program": "The DFT code and BoltzTraP2 26.3.1"}, "notes": ["A carrier's mass is the harmonic mean over directions.", "The distance to the next band is the least at one k-point, among the states within 0.1 eV of the edge.", "The moments are held in their order, which a real crystal may have lost at 300 K. Another order, even of nearly the same energy, can halve or double a heavy mass.", "These masses can depend strongly on the U, and with the same U two codes differed by a quarter in one of our tests. Real carriers in such a crystal may hop as small polarons, which are left out.", "The remaining notes are on the crystal's structure and ground state.", "The gap in r²SCAN+U may be too narrow, but a U on Mo or W can also open a gap in a crystal that is really a metal.", "r²SCAN+U can choose the wrong magnetic order, or give one to a crystal that really has none."], "caution": "Some of these results are doubtful; see the notes after them.", "values": {"electron_mass_mₑ": 11, "electron_masses_by_direction_mₑ": {"at 23° from the normal to the ac plane": 5.8, "at 18° from [1−1−1]": 15, "at 18° from a": 35}, "electron_density_of_states_mass_mₑ": 10, "effective_density_of_conduction_states_at_300_K_per_cm3": 8.3e+20, "distance_to_the_next_conduction_band_of_its_spin_eV": 0.9, "hole_mass_mₑ": 6.7, "hole_masses_by_direction_mₑ": {"at 7° from [01−1]": 3.3, "at 21° from the normal to the bc plane": 8.9, "at 3° from [111]": 30}, "hole_density_of_states_mass_mₑ": 10, "effective_density_of_valence_states_at_300_K_per_cm3": 8.5e+20, "distance_to_the_next_valence_band_of_its_spin_eV": 0.01}, "structure": {"cell": {"a": 5.607, "b": 5.625, "c": 5.632, "alpha": 61.05, "beta": 61.48, "gamma": 60.42}, "sites": [["La", "2i", 0.2479, 0.2626, 0.2338], ["Zn", "1a", 0, 0, 0], ["Mo", "1h", 0.5, 0.5, 0.5], ["O", "2i", 0.1852, 0.3127, 0.8015], ["O", "2i", 0.2531, 0.8403, 0.6439], ["O", "2i", 0.3212, 0.6967, 0.1882]], "relaxed_in": "r²SCAN+U (U = 2.7 eV on Mo)", "starting_structure": "a calculated one from the Alexandria database"}, "ground_state": {"method": "r²SCAN+U", "program": "dft", "energy_above_hull_meV_per_atom": 27, "magnetic_order": "antiferromagnetic"}, "notes_on_the_results": {"notes": ["The magnetic cell is twice as large as the crystal's primitive cell. That folds the bands, so the next band can be the same one, brought from another wavevector."], "on_the_method": {"known_error": "We have no test on magnets or on bands as narrow as its electrons' and holes', whose masses depend strongly on the functional and the U, and whose real carriers often hop as small polarons."}}, "run_times": {"this_property": ["r²SCAN+U single point with band energies, 6 runs (20 atoms, 180 k-points, spin-polarised): from 21 s (bands at 1 k-point) to 84 s (bands at 320 k-points) on 16 vCPUs (AMD EPYC), summing to 5.2 min.", "BoltzTraP2, band interpolation and Boltzmann transport (20 atoms, 6 bands, 453 irreducible k-points): 8 s on 4 vCPUs (Intel Xeon).", "Together these used 83 vCPU-minutes."]}}